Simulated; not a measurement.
{"step": "AlH3(N(CH3)3)* → AlH3* + N(CH3)3*", "covered_by": "Me-amd*, 4 in the cell, or 2.5 a nm²", "abbreviations": {"Me-amd": "N,N'-dimethylacetamidinate, C4H9N2"}, "face": "Ir(111)", "about": "Part of a network of reactions for the thermal atomic layer deposition of Ir on itself. The slab was cut from the crystal at rev-vdW-DF2's lattice (a = 3.859 Å), and is 11.1 Å thick, with its lowest 67% of atoms held. In rev-vdW-DF2's tests of this slab with Cl, CO and an adatom, a finer k-mesh than the energies' moved an energy of adsorption by up to 0.02 eV (1.0%), a wider cell (where the site was the same) by 0.05 eV (2.3%), and more held layers by 0.06 eV (2.9%), where the percentages are of those energies' mean size.", "method": "Plane-wave PAW DFT in our DFT code. rev-vdW-DF2 made the structures and vibrations, from starts that learned potentials proposed, and r²SCAN+rVV10, optB88-vdW and RPBE are single points on those structures. optB88-vdW is close kin to rev-vdW-DF2, so their agreement shows little. RPBE has no dispersion, so it binds large fragments too weakly, to the slab and to each other. A star marks what is adsorbed. Energies are electronic, with no zero-point energy unless they say so. PET-MAD ran with D3 dispersion. The slab is Ir150, with its lowest 100 atoms held, in a cell of 1.61 nm² by 32.5 Å, with a dipole correction. Its k-mesh is 2×2 shifted for structures and 3×3 shifted for energies, which are extrapolated from a Gaussian smearing of 0.2 eV. Each energy had a search for lower electronic states. rev-vdW-DF2's also tested for a magnet, and the other methods have spin only where it found one. In a bond or a structure the slab's atoms are marked (s) and the layer's (l), and z is from the slab's highest atom under the layer alone. Atoms count as bonded within 1.22 times the sum of their covalent radii plus 0.1 Å, and hollows of different stacking aren't told apart. Wavenumbers are with the slab held still, so by the reduced mass the stretch of a bond to one of its atoms is too low, by up to about half where that atom is much the lighter. The layer is held still too, so the stretch of a heavy atom's bond to one of its light atoms can be several times too low. The layer's copies are spectators, and whatever the equation names is added to them. Every structure has that same count, which stay whole on the slab but are arranged anew, and its energy is taken against the layer alone, as its own search arranged it, which needn't be the lowest way. What is added can squeeze the spectators into the rest of a small cell, which can cost more than on a wide face at this coverage. Only a metal atom that is added, bare or in a complex, may bond to spectators, and not if one of its ligands is their like. Any other bond to one counts as another species, and so as another step. Whether such a layer would form, or last at a process's temperature, isn't tested here. Each reactant and product is at its lowest found, in a cell of its own with the whole layer. But AlH3(N(CH3)3)* was sought by landing the free molecule, so a lower form may lie behind a barrier. A path may pass through such a form, and the values still count from the given one.", "the_layer_alone_in_rev-vdW-DF2": {"copies_by_their_bonds": {"N to 1 Ir (×2)": 4}}, "search": "The learned potential PET-MAD began 18 scans and 40 guesses with the bonds half made, tried tops in 80 further arrangements of the spectators, and refined the lowest. DFT tried 1 of its lowest paths, and a lower one may exist. Moves between sites, of the spectators too, are taken to be faster than the step.", "known_errors": ["Against 15 barriers of small molecules on Ru, Rh, Ir and NiAl, derived from measurements (three are those of functionals that match molecular beams, one of them RPBE), the mean absolute error was 0.41 eV (46% of the mean size) in rev-vdW-DF2, 0.50 (55%) in r²SCAN+rVV10, 0.35 (39%) in optB88-vdW and 0.16 (18%) in RPBE. On average rev-vdW-DF2 put the 7 from the gas 0.56 eV (77%) too low, the 5 splittings on the surface 0.29 eV (31%) too low and the 3 recombinations 0.28 eV (22%) too high. In rev-vdW-DF2, 29 differences between them of over 0.2 eV (0.87 on average) were 58% off, and 86% had the right sign. So rev-vdW-DF2 missed our pass mark (0.2 eV and 25%, with differences under 50% off and 85% right in sign). RPBE met it. Trends between faces are barely tested. No measured case had a halogen, a precursor or a large ligand, or was on Mo or a silicide.", "In all 26 whole reactions that were checked against tabulated enthalpies (of metal halides, carbonyls and RuO₄), all four methods put the way from the gaseous precursor to the film too far uphill, by a mean 1.6 to 1.9 eV a molecule (47% to 57% of the mean size). Their spread doesn't show this error, and how it's shared among the steps is unknown.", "That check is of clean faces. Among spectators only two values were checked, water's binding among O on Ru and CO's barrier to burning among O on Rh (with 0.44 of a layer, against the measured 0.5), and the mean absolute error was 0.18 eV (20% of the mean size) in rev-vdW-DF2, 0.33 (37%) in r²SCAN+rVV10, 0.18 (21%) in optB88-vdW and 0.27 (30%) in RPBE. These are too few for a pass.", "A lower arrangement may exist. A fragment that is no step's reactant has seldom had such a start.", "Of 161 random states and tops on covered faces, a search twice as long from another seed found one lower by over 0.1 eV for 29 (18%), by 1.12 eV at most, and only a higher one for 25. It found one for 1 of the 2 that had none.", "In 14 random cases with no spin in the narrower cells, VASP's r²SCAN+rVV10 gave the saddles' heights over their two ends within 0.008 eV of this program's on average (1.0% of their mean size), and 0.04 eV at worst."], "outcome": "The top is a saddle that was converged on DFT's forces, with a negative curvature along its mode. DFT relaxations from its two sides gave the structures before and after it. Those could stop at 0.05 eV/Å, so either may be a shelf and no true minimum.", "top_above_the_reactants_eV": {"covered": {"rev-vdW-DF2": 1.46, "r²SCAN+rVV10": 1.64, "optB88-vdW": 1.51, "RPBE": 2.07, "range": "0.61 eV, 37% of their mean size (0.18 eV without RPBE)"}}, "top_above_the_free_molecule_eV": {"covered": {"rev-vdW-DF2": -1.98, "r²SCAN+rVV10": -2.56, "optB88-vdW": -1.82, "RPBE": 0.53, "range": "3.09 eV, 179% of their mean size (0.74 eV without RPBE)", "signs": "differ, but only by RPBE's"}}, "entrance": "PET-MAD pressed the molecule through the layer onto the slab and lifted it off in several ways, and DFT relaxed only the highest point of the lowest one or two, with the height of its centre held and springs that keep its bonds from stretching far, which can raise it. A point whose layer then moved by over 0.8 Å is passed over, so the easiest way in may be lower. It lay 5.9 Å from the slab, and at -0.23 eV against the free molecule in rev-vdW-DF2. So no clear barrier over the gas was seen, but the potential may hide one further in. The layer moved by up to 0.3 Å in that relaxation, so a point further in may lie higher.", "rates": {"about": "By transition-state theory, at kT/h over the highest in free energy of the top and the two sides, with no tunnelling, diffusion or count of equivalent paths. Where two fragments meet, a constant is per site, and is to be multiplied by both coverages. The adsorbate's atoms vibrate harmonically on a rigid slab, with imaginary modes and those under 50 cm⁻¹ raised to that, which understates the entropy of what is loosely bound. They leave out the layer's own vibrations and the entropy of its arrangements. The products apart have no energy here, so no rise to them is counted.", "°C": [200, 300, 400], "forward": {"rev-vdW-DF2_zero_point_change_to_the_top_eV": -0.06, "rev-vdW-DF2_prefactor_over_the_top_at_300_°C_per_s": "1.6e+13", "log10_rate_constant_per_s": {"rev-vdW-DF2": [-1.7, 0.9, 2.8], "r²SCAN+rVV10": [-3.6, -0.7, 1.4], "optB88-vdW": [-2.3, 0.4, 2.4], "RPBE": [-8.2, -4.4, -1.8], "range": [6.5, 5.3, 4.6], "range_without_RPBE": [1.9, 1.6, 1.4]}}, "from_the_gas": {"about": "Of an ideal gas that is trapped at every collision, and then either leaves or takes this step, on 15 sites a nm². It assumes a free way to where the path begins, which may be a ready hole in the layer, so the real chance may be orders of magnitude lower.", "collisions_per_site_and_s_at_10_Pa": [8600.0, 7800.0, 7200.0], "log10_chance_per_collision_if_the_way_in_is_free": {"rev-vdW-DF2": [0.0, 0.0, 0.0], "r²SCAN+rVV10": [0.0, 0.0, 0.0], "optB88-vdW": [0.0, 0.0, 0.0], "RPBE": [-11.3, -10.1, -9.3], "range": [11.3, 10.1, 9.3], "range_without_RPBE": [0.0, 0.0, 0.0]}}}, "in_rev-vdW-DF2": {"apart": {"AlH3(N(CH3)3)*": "Al to 3 Ir; H to 1 Ir (×3)"}, "along_the_path": {"before": {"eV_against_the_top_on_the_structures_mesh": -0.05, "parting_Al1–N6_Å": 2.25, "bonded": "Al to 3 Ir; H to 1 Ir (×2)"}, "top": {"eV_against_the_top_on_the_structures_mesh": 0.0, "parting_Al1–N6_Å": 2.74, "bonded": "Al to 3 Ir; H to 1 Ir (×2)"}, "after": {"eV_against_the_top_on_the_structures_mesh": -0.08, "parting_Al1–N6_Å": 3.86, "bonded": "Al to 3 Ir; H to 1 Ir (×2)"}}, "at_the_top": {"bonds_to_the_slab_Å": {"Al1–Ir(s)": [2.49, 2.5, 2.58], "H15–Ir(s)": [1.64], "H16–Ir(s)": [1.63]}, "own_bonds_Å": {"C2–N6": 1.46, "N6–C7": 1.46, "N6–C11": 1.46, "Al1–H15": 1.95, "Al1–H16": 1.95, "Al1–H17": 1.6}, "bader_charge_e": 0.88, "bader_charges_e": {"Al1": 2.14, "C2": 0.32, "N6": -0.99, "C7": 0.32, "C11": 0.3}, "work_function_eV": {"the_layer_alone": 3.1, "with_it": 3.04}, "wavenumbers_cm-1": "44i 61 79 98 128 146 169 210 253 290 324 331 412 421 433 440 472 479 697 764 774 824 1012 1015 1032 1078 1083 1177 1239 1249 1381 1382 1408 1420 1422 1433 1445 1450 1454 1802 1952 1975 2819 2830 2850 2925 2981 2985 3003 3033 3040", "to_the_nearest_spectators_Å": ["H4–H(l) 2.03", "H13–H(l) 2.83", "Al1–H(l) 2.97"], "structure_Å": "Al1 0.00 0.00 1.90; C2 1.75 -0.14 4.91; H3 0.69 -0.27 5.18; H4 2.17 -1.12 4.65; H5 2.30 0.26 5.79; N6 1.85 0.77 3.77; C7 1.37 2.09 4.16; H8 0.35 1.99 4.56; H9 2.01 2.54 4.95; H10 1.35 2.75 3.28; C11 3.24 0.87 3.32; H12 3.31 1.57 2.46; H13 3.91 1.24 4.13; H14 3.61 -0.10 2.97; H15 1.66 -0.97 1.61; H16 0.13 1.92 1.61; H17 -0.67 -0.21 3.34; Ir(s) -1.42 -0.82 -0.09; Ir(s) 1.40 -0.80 0.00; Ir(s) -0.02 1.62 0.01; H(l) 2.56 -2.19 2.98; H(l) 6.21 2.84 4.52; H(l) -1.25 2.33 3.27"}}, "notes": ["Some of the clean face's values are from a cell of another width.", "The clean face's top is no saddle."], "doubts": ["Some of these results are doubtful; see the notes after them."], "notes_on_the_results": {"doubts": ["On PET-MAD 9 of 56 starts of AlH3(N(CH3)3)* broke up, so it may split where it reaches the slab, as most of those starts put it in a ready hole in the layer. Its state is only the lowest that stayed whole.", "On PET-MAD 40 of 112 starts of AlH3(N(CH3)3)* on the clean face broke up, so it may split as it lands. Its state is only the lowest that stayed whole."]}, "run_times": ["a search for a fragment's layers with the learned potential PET-MAD (270 atoms): 10,262 s on 16 vCPUs (AMD EPYC).", "anneals by molecular dynamics, and relaxations with a learned potential, and not DFT (210 atoms): 48 s on one shared H100.", "relaxations with a learned potential, and not DFT (210 atoms): 1 s on one shared H100.", "rev-vdW-DF2 relaxation of a slab in our DFT code, 4 runs (210 atoms): 426 to 557 s each on 16 vCPUs (AMD EPYC).", "rev-vdW-DF2 single point on a slab in our DFT code, with a search for lower electronic states, 2 runs (210 atoms): 819 to 1,086 s each on 32 vCPUs (AMD EPYC, Intel Xeon).", "a search for a fragment's poses with the learned potential PET-MAD (167 atoms): 2,840 s on 16 vCPUs (Intel Xeon).", "a search for a step's saddles with the learned potential PET-MAD, 2 runs (167 to 227 atoms): 3,610 to 8,718 s each on 16 vCPUs (AMD EPYC, Intel Xeon).", "a search for a fragment's poses among spectators with the learned potential PET-MAD (227 atoms): 4,127 s on 16 vCPUs (Intel Xeon).", "rev-vdW-DF2 search for a saddle and its ends in our DFT code, with the learned potential PET-MAD choosing the steps (227 atoms): 1,851 s on 16 vCPUs (AMD EPYC).", "r²SCAN+rVV10 single point on a slab in our DFT code, with a search for lower electronic states, 2 runs (210 to 227 atoms): 445 to 964 s each on 32 vCPUs (AMD EPYC, Intel Xeon).", "optB88-vdW single point on a slab in our DFT code, with a search for lower electronic states, 2 runs (210 to 227 atoms): 191 to 192 s each on 32 vCPUs (AMD EPYC).", "RPBE single point on a slab in our DFT code, with a search for lower electronic states, 2 runs (210 to 227 atoms): 121 to 129 s each on 32 vCPUs (AMD EPYC).", "rev-vdW-DF2 single point on a slab in our DFT code, with a search for lower electronic states (210 atoms): 264 s on 16 vCPUs (Intel Xeon).", "a run of our DFT code that needed more memory (227 atoms): 1,316 s on 32 vCPUs (Intel Xeon).", "rev-vdW-DF2 single point on a slab in our DFT code, with a search for lower electronic states (227 atoms): 641 s on 60 vCPUs (AMD EPYC).", "rev-vdW-DF2 force constants of an adsorbate by finite differences in our DFT code, 3 runs (227 atoms): 2,990 to 3,661 s each on 16 vCPUs (Intel Xeon)."]}